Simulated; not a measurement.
{"formula": "K4AgBr5", "space_group": "I4", "property": "relaxed structure and formation energy", "method": {"name": "r²SCAN+rVV10", "program": "dft"}, "notes": ["A learned potential took the relaxation's first steps, and DFT finished it. No distortion of lower symmetry was looked for, except any that an order of spins or orbitals brings, so the crystal may be unstable against one.", "The hull is built from a list of measured and predicted phases of these elements, in the same method. Most of those were relaxed by a learned potential and then loosely by DFT, which in a few left the potential's cell as it was.", "In our tests the cohesive energies of 22 transition metals missed by 0.4 eV per atom on average, and a compound carries its elements' errors in proportion.", "A label such as Br1 counts that element's sites, in the structure's order.", "The formation energy is relative to bcc K, fcc Ag and solid Br₂.", "Our list of phases has no other structure of this formula, so none was compared.", "r²SCAN+rVV10 puts Cu's and Ag's filled d levels too high, so such a compound's gap is typically 1 to 2 eV too narrow, and can close."], "structure": {"cell": {"a": 10.019, "c": 6.46}, "sites": [["K", "8c", 0.0933, 0.2992, 0], ["Ag", "2a", 0, 0, 0.454], ["Br", "2a", 0, 0, 0.0157], ["Br", "8c", 0.0916, 0.2767, 0.5008]], "relaxed_in": "r²SCAN+rVV10", "before_relaxation": {"source": "a calculated one from the Alexandria database", "space_group": "I4", "cell": {"a": 10.247, "c": 6.651}, "sites": [["K", "8c", 0.0959, 0.2981, 0], ["Ag", "2a", 0, 0, 0.4442], ["Br", "2a", 0, 0, 0.0263], ["Br", "8c", 0.0898, 0.2772, 0.5014]]}}, "values": {"formation_energy_eV_per_atom": -1.64, "energy_above_hull_meV_per_atom": 30, "cohesive_energy_eV_per_atom": 3.07, "band_gap_eV": 3.33, "gap_is_direct": false, "least_direct_gap_eV": 3.45, "density_g_per_cm3": 3.4, "volume_Å3_per_atom": 32.42, "magnetic_order": "none", "dimensions_of_bonding": 3, "is_polar": true, "nearest_neighbours_Å": {"Ag–Br": 2.83, "K–Br": 3.14}, "neighbours": {"K": "6 Br at 3.14 to 3.36 Å [KBr₆ octahedron, angles 80 to 95°]", "Ag": "5 Br (1 at 2.83 and 4 at 2.94 Å) [AgBr₅ square pyramid]", "Br1": "1 Ag at 2.83 Å and 4 K at 3.14 Å", "Br2": "1 Ag at 2.94 Å and 5 K at 3.21 to 3.36 Å"}, "lowest_mixture_of_other_formulas": [{"formula": "KBr", "space_group": "Fm-3m", "share_of_atoms": 0.8, "formation_energy_eV_per_atom": -1.979, "structure_is_from": "the Materials Project"}, {"formula": "AgBr", "space_group": "Fm-3m", "share_of_atoms": 0.2, "formation_energy_eV_per_atom": -0.436, "structure_is_from": "the Materials Project"}], "energy_above_that_mixture_meV_per_atom": 30}, "notes_on_the_results": {"notes": ["The relaxed crystal is itself among the listed phases, one from Alexandria.", "No moments survive from a start with parallel spins.", "The band gap is indirect, from the zone-boundary point k = (0.5, 0.5, 0.5) to Γ. The least direct gap lies at Γ. Here k is in the reciprocal axes of the conventional cell."], "on_the_method": {"known_error": "On compounds with a large volume per atom in our tests, it missed measured formation enthalpies by 0.06 eV per atom and volumes by 1.7% on average. Its competing phases and elements may have used any of our builds. Put on one zero, their energies agreed within 0.13 meV per atom in nine of ten, but about one magnetic run in fifty ended in another state."}}, "run_times": {"relaxation_and_ground_state": ["The learned potential PET-MAD, first guess at the structure, which DFT may not use (10 atoms): 12 s on 4 vCPUs (AMD EPYC).", "r²SCAN+rVV10 single point, 2 runs (10 atoms): 15 s (32 k-points, spin-polarised) and 21 s (160 k-points) on 4 vCPUs (Intel Xeon).", "r²SCAN+rVV10 relaxation (10 atoms, 32 k-points, 5 steps): 15 s on 4 vCPUs (Intel Xeon).", "r²SCAN+rVV10 single point with band energies, 2 runs (10 atoms, 32 k-points): 22 s (bands at 29 k-points) and 37 s (bands at 37 k-points) on 4 vCPUs (Intel Xeon).", "Together these used 8.1 vCPU-minutes."]}}